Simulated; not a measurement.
{"formula": "Rb3ReBr2F6", "space_group": "C2/m", "property": "refractive index and optical absorption", "method": {"name": "r²SCAN by independent particles, moved to HSE06's gap, without excitons, local fields, phonons or spin–orbit coupling", "program": "dft", "known_error": "We have no test on magnets, and in our tests on 54 other crystals with direct gaps over 1.2 eV, it missed the refractive index measured below the gap by 3% on average."}, "notes": ["Spin–orbit coupling, which is left out, may change the gap and this spectrum.", "The onsets share the error of HSE06's gap. In our one test on a magnet of a 4d or 5d metal HSE06's gap was about 2 eV wider than the measured one, and in 44 magnetic insulators of 3d metals it missed by 0.7 eV on average.", "Coordinates of k are in the reciprocal axes of the conventional cell.", "The remaining notes are on the crystal's structure and ground state.", "The magnetic orders were compared without spin–orbit coupling, which is strong on Re, and can change which is lowest.", "r²SCAN can choose the wrong magnetic order, or give one to a crystal that really has none."], "caution": "Some of these results are doubtful; see the notes after them.", "structure": {"cell": {"a": 16.564, "b": 7.918, "c": 5.306, "beta": 91.22}, "sites": [["Rb", "2a", 0, 0, 0], ["Rb", "4f", 0.25, 0.25, 0.5], ["Re", "2d", 0, 0.5, 0.5], ["Br", "4i", 0.1965, 0, 0.9971], ["F", "4i", 0.3832, 0, 0.5189], ["F", "8j", 0.0071, 0.3298, 0.7445]], "relaxed_in": "r²SCAN", "starting_structure": "a calculated one from the Alexandria database"}, "values": {"refractive_index_at_long_wavelengths": 1.5, "electronic_permittivity": 2.24, "refractive_index_at_589_nm": 1.51, "refractive_index_at_589_nm_by_polarisation": {"at 4° from a": 1.5, "along b": 1.52, "nearly perpendicular to the ab plane": 1.53}, "birefringence_at_long_wavelengths": 0.034, "birefringence_at_589_nm": 0.031, "abbe_number": null, "onset_of_direct_absorption_at_1_per_μm_eV": 3.6, "onset_above_band_gap_eV": 2.11, "onset_of_direct_absorption_at_10_per_μm_eV": 5.76, "direct_absorption_at_589_nm_per_μm": 0.025, "efficiency_of_an_ideal_solar_cell_0.5_μm_thick_by_direct_absorption_percent": 2.5}, "ground_state": {"method": "r²SCAN", "program": "dft", "energy_above_hull_meV_per_atom": 72, "magnetic_order": "ferromagnetic", "kind_of_order_is_decided_in_this_method": false}, "notes_on_the_results": {"notes": ["Every transition is moved up by 0.98 eV, which makes the least direct gap 1.49 eV, as in HSE06. That is also its band gap.", "The transition across r²SCAN's least direct gap, at the zone-boundary point k = (1, 0, 0), is forbidden or nearly so: its Kane energy 2|p|²/m is under 0.01 eV. No transition at that point up to 3.0 eV higher has a mean Kane energy of 1 eV.", "Direct absorption that is under 1 per μm, but can still matter in a thick piece, begins at the least direct gap of 1.49 eV.", "Some polarisation reaches 1 per μm at 1.59 eV, and each has done so by 5.45 eV. But they don't all reach it at once until 5.70 eV.", "Up to 8 eV, the mean ε₂, smoothed by 0.1 eV, has peaks of 1.3 at 6.5 eV, 2.0 at 7.2 eV and 1.6 at 7.7 eV.", "Light of 589 nm lies above the direct gap, so the index there is the real part of a complex one, which we haven't tested and which can change fast with the wavelength. The mean index rises by 0.0118 from 656 to 486 nm, for an Abbe number of 43.7, which doesn't count, since the crystal absorbs at or near those wavelengths.", "Sunlight (AM1.5G) offers 29.4 mA/cm² above the band gap of 1.49 eV, of which a film 500 nm thick on a mirror, with no reflection at its front, absorbs 2.5. With only the radiative loss of a perfect absorber with that gap, a film's efficiency would be 2.5%. That is as uncertain as the absorption near the edge.", "The shift exceeds the gap that it corrects, so the strength of the absorption near the edge is uncertain. Where that absorption is strong, the index is uncertain too, even at long wavelengths. In a magnet one shift for all transitions is crude, and those within an ion's own shell, which colour many such crystals, are missing. If p, d or f levels of Re form a band edge, spin–orbit coupling mixes them, which can brighten a weak or forbidden transition, though not one that parity forbids, and can shrink the spread between polarisations.", "The remaining notes are on the crystal's structure and ground state.", "The magnetic order is undecided, since the lowest states are too close to rank with confidence.", "Without a U, the gap in r²SCAN of a compound with moments on an open d shell can be several times too narrow."]}, "run_times": {"this_property": ["HSE06 single point with band energies (12 atoms, 32 k-points, bands at 2 k-points, spin-polarised): 52 s on 16 vCPUs (Intel Xeon).", "r²SCAN single point with independent-particle optics (12 atoms, 128 k-points, 64-point k-mesh for the optics, 117 bands, k·p interpolation between the k-points, spin-polarised): 41 s on 16 vCPUs (Intel Xeon).", "r²SCAN single point with independent-particle optics (12 atoms, 128 k-points, 1 k-point for the optics, 25 empty bands, spin-polarised): 58 s on 16 vCPUs (Intel Xeon).", "Together these used 40 vCPU-minutes."]}}